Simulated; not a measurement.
{"formula": "RbAcSeS", "space_group": "R3m", "property": "Bader charges", "method": {"name": "r²SCAN+rVV10, with Bader's analysis of the density", "program": "our DFT code", "known_error": "In our tests on over 100 crystals, our DFT code's and VASP's mean charges of an element differed by 0.01 e in the median, and by about 0.3 e at most, in perchlorates, where our DFT code's match a calculation with all the electrons."}, "notes": ["A Bader charge is not an oxidation state: in a salt it's usually smaller, and in an alloy it also counts how the atoms share the space.", "Our own script averages the atoms' charges, and gives any maximum of the density on a bond between two like atoms of a non-metal or metalloid to those atoms.", "The values leave out spin–orbit coupling.", "The remaining notes are on the crystal's structure and ground state.", "The gap in r²SCAN+rVV10 is typically 20 to 30% too narrow, by our tests.", "With spin–orbit coupling a gap in r²SCAN+rVV10 is usually too narrow, so it needn't be nearer the real one than the gap without."], "structure": {"cell": {"a": 4.463, "c": 23.977}, "sites": [["Rb", "3a", 0, 0, 0], ["Ac", "3a", 0, 0, 0.165], ["Se", "3a", 0, 0, 0.5716], ["S", "3a", 0, 0, 0.7668]], "relaxed_in": "r²SCAN+rVV10", "starting_structure": "a calculated one from the Alexandria database"}, "values": {"mean_charges_e": {"Rb": 0.8, "Ac": 2.03, "Se": -1.4, "S": -1.44}, "mean_basin_volumes_Å3": {"Rb": 29.5, "Ac": 25.5, "Se": 42.0, "S": 39.1}}, "ground_state": {"method": "r²SCAN+rVV10", "program": "our DFT code", "energy_above_hull_meV_per_atom": 40, "magnetic_order": "none"}, "run_times": {"this_property": ["Our DFT code, r²SCAN+rVV10 single point with Bader charges (4 atoms, 338 k-points): 28 s on 4 vCPUs (Intel Xeon)."]}}